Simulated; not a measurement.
{"formula": "Ba10Ge7O3", "space_group": "P-6m2", "property": "relaxed structure and formation energy", "method": {"name": "r²SCAN", "program": "dft", "known_error": "On alloys and other crystals with few anions or none in our tests, it missed measured formation enthalpies by 0.05 eV per atom and volumes by 1.5% on average. Its competing phases and elements may have used one too. Put on one zero, their energies agreed within 0.13 meV per atom in nine of ten, but about one magnetic run in fifty ended in another state."}, "notes": ["A learned potential took the relaxation's first steps, and DFT finished it. No distortion of lower symmetry was looked for, except any that an order of spins or orbitals brings, so the crystal may be unstable against one.", "The hull is built from a list of measured and predicted phases of these elements, in the same method. Most of those were relaxed by a learned potential and then loosely by DFT, which in a few left the potential's cell as it was.", "The states at the Fermi level are averaged over about 0.1 eV.", "A label such as Ba1 counts that element's sites, in the structure's order.", "The formation energy is relative to bcc Ba, diamond Ge and O₂ molecules.", "Our list of phases has no other structure of this formula, so none was compared."], "structure": {"cell": {"a": 11.904, "c": 5.016}, "sites": [["Ba", "1a", 0, 0, 0], ["Ba", "3j", 0.2097, 0.7903, 0], ["Ba", "3j", 0.7884, 0.2116, 0], ["Ba", "3k", 0.4979, 0.5021, 0.5], ["Ge", "1d", "1/3", "2/3", 0.5], ["Ge", "6m", 0.2095, 0.0005, 0.5], ["O", "3j", 0.5315, 0.4685, 0]], "relaxed_in": "r²SCAN", "before_relaxation": {"source": "a calculated one from the Materials Project", "space_group": "P-6m2", "cell": {"a": 12.08, "c": 5.041}, "sites": [["Ba", "1a", 0, 0, 0], ["Ba", "3j", 0.2073, 0.7927, 0], ["Ba", "3j", 0.7915, 0.2085, 0], ["Ba", "3k", 0.497, 0.503, 0.5], ["Ge", "1d", "1/3", "2/3", 0.5], ["Ge", "6m", 0.2109, 0.0007, 0.5], ["O", "3j", 0.5373, 0.4627, 0]]}}, "values": {"formation_energy_eV_per_atom": -1.285, "energy_above_hull_meV_per_atom": 46, "cohesive_energy_eV_per_atom": 4.09, "band_gap_eV": 0.0, "states_at_fermi_level_per_eV_per_atom": 0.37, "unenhanced_sommerfeld_coefficient_mJ_per_K2_per_mol_of_atoms": 0.87, "density_g_per_cm3": 5.21, "volume_Å3_per_atom": 30.78, "magnetic_order": "none", "dimensions_of_bonding": 3, "is_polar": false, "nearest_neighbours_Å": {"Ge–Ge": 2.48, "Ba–O": 2.6, "Ba–Ge": 3.39}, "neighbours": {"Ba1": "12 Ge at 3.53 Å and 6 Ba (3 at 4.32 and 3 at 4.36 Å)", "Ba2": "6 Ge (4 at 3.54 and 2 at 3.58 Å), 2 O at 3.57 Å and 9 Ba at 3.96 to 4.41 Å", "Ba3": "2 O at 2.66 Å (130° apart), 4 Ge at 3.56 Å and 9 Ba at 4.00 to 4.36 Å", "Ba4": "2 O at 2.60 Å (149° apart), 3 Ge (1 at 3.39 and 2 at 3.46 Å) and 8 Ba (4 at 3.96 and 4 at 4.00 Å)", "Ge1": "9 Ba (3 at 3.39 and 6 at 3.58 Å) [tricapped trigonal prism]", "Ge2": "2 Ge at 2.48 and 2.50 Å (120° apart) and 7 Ba at 3.46 to 3.56 Å", "O": "6 Ba (2 at 2.60, 2 at 2.66 and 2 at 3.57 Å)"}, "lowest_mixture_of_other_formulas": [{"formula": "BaGe", "space_group": "Cmcm", "share_of_atoms": 0.7, "formation_energy_eV_per_atom": -0.719, "structure_is_from": "the Materials Project"}, {"formula": "BaO", "space_group": "Fm-3m", "share_of_atoms": 0.3, "formation_energy_eV_per_atom": -2.759, "structure_is_from": "the Materials Project"}], "energy_above_that_mixture_meV_per_atom": 46}, "notes_on_the_results": {"notes": ["No moments survive from a start with parallel spins."]}, "run_times": {"relaxation_and_ground_state": ["The learned potential PET-MAD, first guess at the structure, which DFT may not use (20 atoms): 10 s on 4 vCPUs (AMD EPYC).", "r²SCAN single point, 2 runs (20 atoms): 32 s (63 k-points, light settings) and 54 s (20 k-points, spin-polarised) on 4 vCPUs (AMD EPYC).", "r²SCAN single point, 2 runs (20 atoms): 22 s (63 k-points, spin-polarised, light settings) and 25 s (250 k-points) on 16 vCPUs (AMD EPYC).", "r²SCAN relaxation (20 atoms, 128 k-points, 7 steps): 55 s on 16 vCPUs (AMD EPYC).", "r²SCAN single point with band energies (20 atoms, 128 k-points, bands at 61 k-points): 41 s on 16 vCPUs (AMD EPYC).", "Together these used 45 vCPU-minutes."]}}